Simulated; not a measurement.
{"formula": "RbAu5", "space_group": "P6/mmm", "property": "surface energy and work function", "of": {"face": "(1 1 -2 1)", "terminations": ["Au, with RbAu4 at 1.22 Å beneath it as cut", "RbAu4, with Au at 1.22 Å beneath it as cut"]}, "method": {"name": "r²SCAN on a slab", "program": "dft", "known_error": "In our r²SCAN tests, work functions were 0.2 eV too low on average and up to 0.7 (37 faces of 16 crystals), and five elements' mean surface energies within 21% of measurement; compounds' are untested."}, "notes": ["The surface stress is rough: in our test on one face of a metal, it went from 0.8 to 1.9 N/m with the mesh and the thickness.", "The cut breaks 22.2 Au–Au (2.80 to 3.37 Å) and 22.2 Rb–Au (3.37 to 3.68 Å) bonds per nm², for the two new faces together.", "The slab's two sides differ, so its energy and stress are their means, and any pair of numbers is in the order of the terminations.", "The slab is bare and stoichiometric. A learned potential (PET-OMat) chose its cut and starting positions, from which r²SCAN relaxed it, with its middle held. A reconstruction may have been missed, and no other thickness was tried.", "The values leave out spin–orbit coupling."], "values": {"mean_surface_energy_J_per_m2": 0.67, "work_function_eV": [3.95, 3.87], "mean_tensile_surface_stress_averaged_over_directions_N_per_m": 1.2, "outer_atoms_move_out_from_slab_middle_A": [{"Au": -0.42}, {"Au": -0.05, "Rb": 0.58}]}, "structure": {"cell": {"a": 5.843, "c": 4.461}, "sites": [["Rb", "1a", 0, 0, 0], ["Au", "2c", "1/3", "2/3", 0], ["Au", "3g", 0.5, 0, 0.5]], "relaxed_in": "r²SCAN", "starting_structure": "a measured one from the Crystallography Open Database", "slab": {"atoms": 30, "thickness_A": 12.2, "surface_cell": {"a": 7.35, "b": 7.35, "gamma": 87.0}}}, "ground_state": {"method": "r²SCAN", "program": "dft", "energy_above_hull_meV_per_atom": 0, "magnetic_order": "none"}, "notes_on_the_results": {"notes": ["Another cut of this face gives 0.67 J/m²."]}, "run_times": {"this_property": ["The learned potential PET-OMat, first guess at the structure, which DFT may not use (6 atoms): 8 s on 4 vCPUs (AMD EPYC).", "The learned potential PET-OMat, screening and relaxations of candidate slabs, 3 runs (at most 112 atoms): from 40 s (1 face) to 3.4 min (12 faces) on 16 vCPUs (Intel Xeon), summing to 5.2 min.", "r²SCAN relaxation in a fixed cell, 6 runs (cell with vacuum): from 28 s (18 atoms, 63 k-points, 4 steps) to 3.7 min (48 atoms, 28 k-points, 4 steps) on 16 vCPUs (Intel Xeon), summing to 12 min.", "r²SCAN single point, 9 runs: from 22 s (12 atoms, 900 k-points) to 6.5 min (48 atoms, 60 k-points, cell with vacuum) on 16 vCPUs (Intel Xeon), summing to 26 min.", "r²SCAN single point, 2 runs (6 atoms): 2.2 min (1,690 k-points) and 2.4 min (1,728 k-points) on 4 vCPUs (Intel Xeon).", "Together these used 12 vCPU-hours.", "These runs were for 6 cuts of its faces together."]}}